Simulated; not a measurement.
{"formula": "BaTlInAs2", "space_group": "C2/m", "property": "spin–orbit splittings at the band edges", "method": {"name": "r²SCAN with spin–orbit coupling", "program": "dft", "known_error": "In our tests on 11 semiconductors with no atom heavier than tellurium, r²SCAN's split-off energies were typically 5% under the measured ones (in Carrier and Wei, arXiv:cond-mat/0403409), while its gaps are usually too narrow, and its spin splittings have had only one test against measurement (Sakano et al., arXiv:1205.3005)."}, "notes": ["The bands, and so the gap, were made self-consistent with spin–orbit coupling, with no atom moved.", "The crystal has an inversion, which with time reversal keeps every level twofold, so no band's spins are split.", "Coordinates of k are in the reciprocal axes of the conventional cell."], "caution": "Some of these results are doubtful; see the notes after them.", "structure": {"cell": {"a": 16.634, "b": 4.464, "c": 9.57, "beta": 121.69}, "sites": [["Ba", "4i", 0.227, 0, 0.2265], ["Tl", "4i", 0.4337, 0, 0.1058], ["In", "4i", 0.0729, 0, 0.4364], ["As", "4i", 0.1209, 0, 0.7543], ["As", "4i", 0.3641, 0, 0.633]], "relaxed_in": "r²SCAN+rVV10", "starting_structure": "a calculated one from the Alexandria database"}, "values": {"r²SCAN_gap_without_the_coupling_eV": 0.16, "r²SCAN_gap_with_the_coupling_eV": 0.15, "valence_top_at": "near k = (0, 0.15, 0.5)", "conduction_bottom_at": "zone-boundary point k = (0.5, 0.5, −0.5)", "valence_spin_splitting_meV": 0, "valence_spin_splitting_coefficient_α_eV_Å": 0, "conduction_spin_splitting_meV": 0, "conduction_spin_splitting_coefficient_α_eV_Å": 0}, "ground_state": {"method": "r²SCAN+rVV10", "program": "dft", "energy_above_hull_meV_per_atom": 35, "magnetic_order": "none"}, "notes_on_the_results": {"notes": ["In so narrow a gap the coupling may have inverted the bands, which this calculation doesn't check.", "Without the coupling, neither edge is a threefold level that lies clear of the other bands, so no split-off energy is given.", "The remaining notes are on the crystal's structure and ground state.", "The crystal's relaxation moved far from the starting structure.", "In r²SCAN+rVV10, a gap as narrow as this crystal's is often half the real one, or less."]}, "run_times": {"this_property": ["r²SCAN single point, 2 runs (10 atoms): 11 s (36 k-points) and 32 s (135 k-points) on 4 vCPUs (Intel Xeon).", "r²SCAN single point with band energies, 3 runs (10 atoms, 96 k-points): from 13 s (bands at 71 k-points) to 21 s (bands at 134 k-points) on 16 vCPUs (Intel Xeon), summing to 54 s.", "r²SCAN+SOC single point with band energies (10 atoms, 48 k-points, with a search for the band edges over many further k-points): 37 s on 16 vCPUs (Intel Xeon).", "Together these used 27 vCPU-minutes."]}}